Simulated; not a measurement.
{"material": "amorphous SiO₂/largely crystalline HfO₂ with an oxide layer of 50% Dy and 50% Sm", "family": "dipole layers between amorphous silica and largely crystalline hafnia", "design": {"dopant": "Dy", "codopant": "Sm", "share": 50}, "added_cations_1e14_per_cm2": {"Dy": 3.63, "Sm": 3.63}, "method": "Learned potentials made this structure. NEP89 quenched the two films, and PET-MAD relaxed them, and then, with every mass set to 25 u, melted the middle of the stack at 5000 K, held it at 3200 K for 4.5 ps, cooled it to 1400 K in 9 ps and then to 100 K, and relaxed it. r²SCAN in our DFT code at 500 eV (PAW, Γ point, dipole correction) then relaxed it for up to 12 steps, towards 0.12 eV/Å. Atoms tagged 0 stayed where the potentials put them, and those tagged 2 moved as one body. The undoped stacks' and crystalline oxides' values were calculated beforehand in our DFT code, with the same PAW files. A threshold shift is the vacuum step of a blank, which is the same stack with a layer of HfO₂, less this stack's. The learned potential is poor for open 4f shells, so it melted Y in place of Dy, and only the DFT relaxation tells the two apart. There Dy is trivalent, with its 4f electrons held in the core, so their levels are left out of the gap. The learned potential is poor for open 4f shells, so it melted Y in place of Sm, and only the DFT relaxation tells the two apart. There Sm is trivalent, with its 4f electrons held in the core, so their levels are left out of the gap.", "check_against_measurements": "This method missed its check: for six elements, differences between mean shifts were 0.32 V off, where 0.25 was allowed and predicting no change gives 0.44. That supports a large change's direction, and not its size. The other quantities are unchecked. Measured with Dy alone, in other stacks: about −0.25 V from a 1 nm cap, of which an unknown share reached the interface (Van Elshocht et al., Journal of Vacuum Science and Technology B 27, 209, 2009). No measured shift was compared for Sm.", "limits": "There is no silicon channel, gate metal or fixed charge, and the layer was put at the interface by hand. The potentials have no explicit long-range electrostatics. PET-MAD's energies favour large dipoles more than r²SCAN's do, so it probably exaggerates differences between layers. The slab's free faces can set its gap. The melt's height is fixed by an assumed volume for each oxide, which the added thickness mostly repeats.", "note": "This is one small glass. Its step scatters from glass to glass by 0.6 to 1.2 V, depending on the layer, so only the mean of many is a prediction. A state's shares are as our DFT code divides it among the atoms, and another division would give other shares.", "caution": "Some of these results are doubtful; see the notes after them.", "zero_of_the_shifts": "The blank only adds HfO₂ to HfO₂, which should shift nothing, yet its vacuum step lies 0.26 ± 0.05 V from that of the stack with no layer, for an unknown cause. So the zero of these shifts is unsure by about that much, and those from the blank were mostly more negative than the measured ones.", "threshold_shift_of_all_cells_V": {"mean": -0.524, "standard_error": 0.077, "cells": 128, "mean_from_the_stack_with_no_layer": -0.259}, "r2SCAN": {"vacuum_step_hafnia_less_silica_eV": -0.092, "slab_gap_eV": 3.871, "highest_filled_state_shares": {"O": 0.96, "Si": 0.0, "Hf": 0.04, "Sm": 0.0, "Dy": 0.0}, "lowest_empty_state_shares": {"O": 0.53, "Si": 0.05, "Hf": 0.36, "Sm": 0.04, "Dy": 0.03}, "threshold_shift_V": -1.527, "largest_force_left_eV_per_angstrom": 0.052, "dopants": {"Dy": {"effective_coordination_number": 5.8, "oxygen_bond_angstrom": 2.296, "share_of_its_oxygens_on_Si": 0.41, "share_of_its_oxygens_on_Hf": 0.64}, "Sm": {"effective_coordination_number": 5.48, "oxygen_bond_angstrom": 2.337, "share_of_its_oxygens_on_Si": 0.62, "share_of_its_oxygens_on_Hf": 0.52}}, "Si_O_Si_bridges": 39, "oxygens_on_one_Si": 18, "O_O_bonds": 0}, "structure_from_the_learned_potentials": {"cell_angstrom": [10.5, 10.5, 30.0], "elements": "O O O O O O Si Si O Si Si O Si Si O O O Si O O O O O Si O Si O O O O O O Si O O Si Si Si O Si O O O O Si O O O Si O O Si Si Si O Si O O O Si O Si O O O Si O O O Si O O O Hf O Hf O O Hf O O O O O Hf Hf O O O O O O Hf O Hf O O O O Hf O O O O O O Hf Hf Hf Hf O O Hf O O O Hf Hf O O O Hf O O O Hf Hf Hf O Hf O O O Hf Hf O O Hf O O O O O Hf Sm O Sm O Dy Sm O O O O Dy O Dy O O O Dy O Sm O", "tags": "01001011010111000000111110000110010111011001010100001110001000111111111121122112221212221211211211112221111212112222212221212222212112111211211111111111111111111111", "positions_angstrom": [[6.141, 8.973, 7.715], [10.5, 3.11, 12.308], [9.391, 1.949, 9.475], [10.166, 5.298, 6.669], [0.937, 7.754, 10.275], [6.963, 2.756, 8.827], [8.332, 3.208, 9.607], [1.219, 9.592, 13.478], [1.742, 6.793, 5.897], [4.936, 8.821, 10.754], [8.683, 5.002, 7.275], [8.652, 10.453, 11.504], [8.427, 3.595, 14.654], [3.405, 0.726, 12.203], [5.403, 3.307, 6.869], [3.148, 7.397, 8.073], [1.824, 9.548, 8.398], [3.17, 6.574, 6.669], [3.683, 3.306, 8.847], [4.172, 9.455, 9.464], [6.529, 8.859, 10.995], [0.276, 2.896, 18.199], [8.952, 7.771, 11.303], [3.231, 3.395, 10.399], [4.586, 7.21, 10.692], [0.199, 6.823, 6.419], [8.494, 9.266, 6.991], [4.538, 7.1, 5.94], [6.724, 8.22, 5.419], [3.483, 1.935, 11.116], [1.996, 4.404, 13.186], [7.877, 6.436, 7.053], [0.592, 8.653, 8.985], [1.73, 3.941, 10.552], [10.077, 9.801, 9.468], [9.022, 0.397, 9.959], [0.016, 7.37, 11.557], [7.949, 8.971, 11.806], [7.638, 0.006, 9.229], [7.069, 4.269, 12.208], [4.336, 9.827, 11.961], [3.407, 5.007, 6.92], [8.854, 4.558, 8.848], [0.191, 5.787, 11.799], [5.357, 8.448, 6.358], [5.888, 3.439, 12.925], [4.016, 9.436, 6.7], [0.291, 7.158, 17.166], [8.147, 7.855, 6.209], [7.968, 3.675, 6.589], [6.979, 1.038, 6.882], [7.304, 10.127, 7.702], [0.106, 1.406, 17.471], [5.178, 5.718, 10.371], [3.897, 1.227, 13.669], [4.506, 4.257, 7.836], [0.11, 7.644, 7.821], [5.345, 5.358, 8.749], [7.956, 4.795, 13.535], [3.329, 9.028, 8.148], [9.567, 7.525, 5.441], [6.842, 2.643, 7.217], [7.96, 3.435, 11.156], [5.042, 2.016, 16.675], [7.721, 8.823, 13.392], [9.315, 7.86, 17.222], [4.133, 4.637, 11.043], [1.896, 0.142, 12.359], [6.498, 5.535, 11.319], [0.943, 4.333, 11.95], [0.548, 8.279, 12.789], [8.775, 2.164, 14.006], [10.328, 3.541, 24.579], [1.472, 10.215, 20.119], [8.864, 8.378, 18.686], [10.326, 10.232, 23.053], [5.077, 9.113, 22.766], [6.8, 10.293, 20.801], [5.028, 0.866, 20.52], [5.076, 6.391, 22.567], [5.077, 3.862, 22.757], [6.824, 3.542, 24.576], [3.689, 2.575, 20.566], [8.576, 9.117, 22.76], [5.076, 4.03, 20.449], [6.826, 4.98, 23.047], [10.329, 6.348, 24.518], [10.324, 1.098, 24.53], [6.193, 2.437, 19.837], [1.576, 9.112, 22.762], [7.191, 0.02, 18.0], [3.263, 5.067, 20.772], [1.576, 7.639, 24.15], [5.296, 4.732, 18.609], [5.629, 9.327, 17.701], [8.577, 3.867, 22.764], [4.527, 0.292, 18.692], [1.14, 5.265, 19.07], [3.338, 10.245, 20.98], [8.526, 3.381, 20.494], [5.084, 1.141, 22.569], [8.576, 6.394, 22.564], [3.323, 8.788, 24.581], [8.625, 1.701, 19.487], [1.783, 8.459, 19.326], [4.2, 4.016, 15.139], [5.428, 2.402, 14.632], [1.576, 2.393, 24.155], [8.551, 10.183, 19.636], [5.076, 7.641, 24.153], [8.23, 4.342, 18.63], [6.304, 0.625, 14.608], [10.329, 4.978, 23.047], [3.327, 6.345, 24.522], [1.581, 6.389, 22.564], [10.325, 8.789, 24.577], [3.326, 10.226, 23.052], [1.777, 3.338, 19.726], [6.826, 6.348, 24.521], [6.827, 8.79, 24.579], [8.578, 1.146, 22.569], [3.302, 1.375, 17.427], [1.578, 3.86, 22.76], [9.023, 8.725, 15.921], [3.328, 3.539, 24.577], [3.327, 4.978, 23.047], [8.576, 7.644, 24.149], [5.078, 2.394, 24.151], [3.329, 1.097, 24.522], [6.798, 6.017, 18.195], [1.572, 1.139, 22.572], [2.968, 3.466, 17.905], [10.421, 3.762, 20.797], [6.827, 10.232, 23.054], [3.992, 5.011, 16.914], [10.173, 10.122, 20.937], [6.934, 4.723, 20.945], [8.577, 2.394, 24.156], [1.447, 1.34, 16.449], [0.02, 0.074, 18.425], [6.831, 1.099, 24.529], [0.107, 0.061, 14.142], [2.916, 6.232, 15.657], [2.325, 6.602, 19.78], [10.11, 4.908, 17.438], [8.39, 6.461, 16.938], [4.722, 9.445, 14.433], [6.03, 7.72, 18.769], [2.234, 8.047, 16.606], [3.73, 5.578, 13.726], [5.165, 7.289, 13.839], [7.14, 3.35, 15.634], [3.35, 6.651, 18.139], [3.802, 9.738, 16.607], [7.081, 7.11, 14.853], [2.072, 1.359, 19.13], [7.205, 2.203, 17.686], [9.806, 4.09, 15.377], [6.228, 8.749, 15.921], [9.221, 1.464, 16.603], [8.425, 0.026, 14.84], [5.84, 5.915, 16.469], [0.491, 2.295, 14.176], [2.36, 9.017, 14.477]]}, "structure_after_r2SCAN": {"cell_angstrom": [10.5, 10.5, 30.0], "elements": "O O O O O O Si Si O Si Si O Si Si O O O Si O O O O O Si O Si O O O O O O Si O O Si Si Si O Si O O O O Si O O O Si O O Si Si Si O Si O O O Si O Si O O O Si O O O Si O O O Hf O Hf O O Hf O O O O O Hf Hf O O O O O O Hf O Hf O O O O Hf O O O O O O Hf Hf Hf Hf O O Hf O O O Hf Hf O O O Hf O O O Hf Hf Hf O Hf O O O Hf Hf O O Hf O O O O O Hf Sm O Sm O Dy Sm O O O O Dy O Dy O O O Dy O Sm O", "tags": "01001011010111000000111110000110010111011001010100001110001000111111111121122112221212221211211211112221111212112222212221212222212112111211211111111111111111111111", "positions_angstrom": [[6.141, 8.973, 7.715], [10.456, 3.079, 12.095], [9.391, 1.949, 9.475], [10.166, 5.298, 6.669], [0.949, 7.744, 10.258], [6.963, 2.756, 8.827], [8.33, 3.205, 9.613], [1.188, 9.546, 13.463], [1.742, 6.793, 5.897], [4.932, 8.838, 10.753], [8.683, 5.002, 7.275], [8.649, 10.46, 11.492], [8.454, 3.567, 14.546], [3.362, 0.756, 12.186], [5.403, 3.307, 6.869], [3.148, 7.397, 8.073], [1.824, 9.548, 8.398], [3.17, 6.574, 6.669], [3.683, 3.306, 8.847], [4.172, 9.455, 9.464], [6.521, 8.881, 10.974], [0.356, 2.827, 18.131], [8.936, 7.786, 11.234], [3.191, 3.431, 10.376], [4.565, 7.232, 10.685], [0.199, 6.823, 6.419], [8.494, 9.266, 6.991], [4.538, 7.1, 5.94], [6.724, 8.22, 5.419], [3.394, 1.972, 11.102], [1.938, 4.329, 13.074], [7.877, 6.436, 7.053], [0.592, 8.653, 8.985], [1.707, 4.033, 10.434], [10.077, 9.801, 9.468], [9.026, 0.401, 9.958], [-0.012, 7.36, 11.514], [7.946, 8.978, 11.78], [7.638, 0.006, 9.229], [7.041, 4.321, 12.177], [4.312, 9.876, 11.91], [3.407, 5.007, 6.92], [8.854, 4.558, 8.848], [0.119, 5.777, 11.742], [5.357, 8.448, 6.358], [5.805, 3.592, 12.919], [4.016, 9.436, 6.7], [0.322, 7.149, 17.04], [8.147, 7.855, 6.209], [7.968, 3.675, 6.589], [6.979, 1.038, 6.882], [7.304, 10.127, 7.702], [0.166, 1.365, 17.367], [5.163, 5.747, 10.354], [3.852, 1.283, 13.633], [4.506, 4.257, 7.836], [0.11, 7.644, 7.821], [5.345, 5.358, 8.749], [7.973, 4.803, 13.468], [3.329, 9.028, 8.148], [9.567, 7.525, 5.441], [6.842, 2.643, 7.217], [7.884, 3.424, 11.14], [5.126, 1.949, 16.59], [7.731, 8.82, 13.355], [9.346, 7.828, 17.107], [4.112, 4.666, 11.016], [1.869, 0.13, 12.358], [6.499, 5.577, 11.266], [0.885, 4.329, 11.837], [0.532, 8.237, 12.753], [8.763, 2.14, 13.88], [10.377, 3.422, 24.444], [1.528, 10.148, 19.987], [8.911, 8.337, 18.573], [10.375, 10.112, 22.919], [5.126, 8.994, 22.631], [6.844, 10.212, 20.661], [5.072, 0.802, 20.407], [5.125, 6.272, 22.432], [5.126, 3.742, 22.622], [6.874, 3.422, 24.441], [3.755, 2.499, 20.464], [8.625, 8.997, 22.626], [5.132, 3.966, 20.331], [6.875, 4.86, 22.912], [10.378, 6.228, 24.384], [10.373, 0.978, 24.396], [6.27, 2.379, 19.759], [1.625, 8.992, 22.627], [7.273, -0.011, 17.857], [3.312, 4.976, 20.647], [1.625, 7.52, 24.016], [5.375, 4.65, 18.485], [5.698, 9.297, 17.624], [8.626, 3.747, 22.63], [4.608, 0.281, 18.572], [1.201, 5.234, 19.006], [3.398, 10.138, 20.843], [8.567, 3.324, 20.385], [5.133, 1.021, 22.435], [8.626, 6.274, 22.429], [3.372, 8.668, 24.446], [8.689, 1.645, 19.381], [1.846, 8.409, 19.161], [4.141, 3.904, 15.127], [5.456, 2.39, 14.589], [1.626, 2.273, 24.02], [8.6, 10.136, 19.536], [5.125, 7.521, 24.018], [8.265, 4.279, 18.519], [6.314, 0.624, 14.45], [10.378, 4.858, 22.912], [3.376, 6.225, 24.388], [1.63, 6.269, 22.43], [10.374, 8.669, 24.443], [3.375, 10.106, 22.918], [1.853, 3.288, 19.629], [6.875, 6.228, 24.387], [6.876, 8.67, 24.444], [8.627, 1.027, 22.435], [3.352, 1.336, 17.331], [1.627, 3.74, 22.626], [9.015, 8.664, 15.801], [3.377, 3.419, 24.443], [3.376, 4.858, 22.913], [8.625, 7.524, 24.014], [5.127, 2.274, 24.017], [3.378, 0.977, 24.387], [6.846, 5.971, 18.104], [1.622, 1.02, 22.438], [3.025, 3.427, 17.832], [10.457, 3.73, 20.686], [6.876, 10.112, 22.92], [4.039, 4.996, 16.85], [10.232, 10.016, 20.806], [6.978, 4.676, 20.818], [8.626, 2.274, 24.021], [1.505, 1.3, 16.353], [0.078, 0.025, 18.303], [6.88, 0.98, 24.395], [0.057, -0.001, 14.092], [2.976, 6.212, 15.591], [2.359, 6.557, 19.747], [10.173, 4.863, 17.315], [8.412, 6.431, 16.834], [4.726, 9.399, 14.357], [6.087, 7.679, 18.666], [2.295, 7.995, 16.603], [3.83, 5.467, 13.601], [5.255, 7.243, 13.748], [7.18, 3.33, 15.544], [3.4, 6.578, 18.109], [3.842, 9.682, 16.553], [7.168, 7.103, 14.805], [2.152, 1.297, 19.028], [7.258, 2.184, 17.615], [9.855, 4.059, 15.21], [6.292, 8.742, 15.846], [9.278, 1.47, 16.507], [8.413, 0.02, 14.814], [5.876, 5.891, 16.371], [0.57, 2.268, 14.033], [2.326, 8.981, 14.453]]}, "notes_on_the_results": {"known_limit": "Where our DFT code holds a lanthanide's 4f shell in the core, it uses pslibrary's PAW files with an added f projector. That projector was set by agreement with VASP, so a repeat in VASP isn't wholly independent. "}, "run_times": ["melt and quench of 2 cells with the learned potential PET-MAD, 64 runs (164 atoms): 3,714 to 6,602 s each on 4 vCPUs (AMD EPYC).", "r²SCAN relaxation in our DFT code, 128 runs (164 atoms): 125 to 1,239 s each on 16 vCPUs (AMD EPYC, Intel Xeon).", "HSE06 single point in our DFT code, 4 runs (164 atoms): 522 to 854 s each on 16 vCPUs (AMD EPYC, Intel Xeon)."]}